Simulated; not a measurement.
{"material": "amorphous Lu₀.₈Ti₀.₂O₁.₆ on Si", "family": "amorphous insulators on silicon, germanium and other cubic channels", "design": {"channel": "Si", "host": "Lu", "guest": "Ti", "share": 0.2, "nitrogen": 0}, "what": "one cell of amorphous Lu₀.₈Ti₀.₂O₁.₆", "formula": "Lu32Ti8O64", "method": "Quenched from the melt with the learned potential PET-MAD, which also gave the vibrations, and relaxed with its cell in r²SCAN (our DFT code). The gap with vibrations is from one snapshot, so its difference from the gap at rest is noisy. A gap is at Γ. It passes over one filled level for every 20 anions, and up to as many empty ones that are spread over fewer than ten atoms. The optical permittivity is from r²SCAN in VASP.", "check_against_measurements": {"summary": "This method failed its check, against internal photoemission from one group on 12 channels and photoemission from seven groups on silicon. Between channels, a change in the insulator's conduction edge over the channel's valence edge was 0.68 eV off (root mean square), where 0.5 was allowed and predicting no change gives 0.70. A change of insulator was 0.69 eV off for electrons, against 0.64, and 0.87 for holes, against 0.92. Without silica, both were about twice as far off as predicting no change. Against internal photoemission, the conduction edges of insulators other than silica lay 0.5 eV too low on silicon, on average, and 0.5 eV too high on germanium. Barriers for holes were 0.7 eV too high on average, and Al₂O₃'s and HfO₂'s on silicon 0.9 to 2.3 eV too high. Nine of the alloy channels weren't compared, SiGe among them. The channel's gap, which the barrier for electrons subtracts, is unchecked, as are the density, the permittivity and the bonds.", "properties": {}}, "caveats": ["By our own rule, a cell is partly crystallised if its cations' strongest Bragg peak is over half a perfect crystal's. Glassy ones have 0.15 to 0.4 of it, and some lie between.", "The hybrid's gaps of these glasses can miss those of real films by about 2 eV either way. Silica's is 9.9 eV against a measured 8.9 (Afanas'ev and Stesmans, 2000)."], "quench_ps": 14.7, "partly_crystallised": false, "density_g_cm3": 8.27, "optical_permittivity_zz": 3.907, "gap_ev": {"r2scan": 3.683, "hse06": 5.035, "dielectric_dependent_pbe0": 5.864, "dielectric_dependent_pbe0_with_vibrations": 5.619}, "cations": {"Lu": {"anions_around": 6.406, "median_bond_angstrom": 2.241}, "Ti": {"anions_around": 5.125, "median_bond_angstrom": 1.906}}, "largest_force_left_ev_angstrom": 0.031, "structure_from_learned_potential": {"lattice_angstrom": [[11.187, 0.0, 0.0], [0.0, 11.187, 0.0], [0.0, 0.0, 11.187]], "sites_fractional": [["O", 0.9126, 0.3819, 0.2425], ["Lu", 0.9071, 0.7137, 0.1257], ["Lu", 0.7059, 0.2751, 0.6517], ["Lu", 0.8564, 0.9328, 0.9352], ["O", 0.491, 0.8803, 0.936], ["O", 0.0226, 0.2753, 0.5141], ["O", 0.0014, 0.4848, 0.9485], ["Lu", 0.2542, 0.553, 0.6354], ["Lu", 0.9813, 0.1291, 0.647], ["Ti", 0.1696, 0.8595, 0.0606], ["O", 0.7746, 0.1054, 0.0078], ["O", 0.943, 0.7453, 0.317], ["Lu", 0.8733, 0.2465, 0.3675], ["Lu", 0.8077, 0.7308, 0.444], ["O", 0.4471, 0.6364, 0.9352], ["O", 0.3761, 0.9424, 0.7157], ["O", 0.6022, 0.4388, 0.6291], ["O", 0.2137, 0.7108, 0.9687], ["Lu", 0.4427, 0.251, 0.7693], ["O", 0.5444, 0.1261, 0.9038], ["Lu", 0.5222, 0.1962, 0.272], ["Lu", 0.617, 0.7341, 0.9915], ["O", 0.2575, 0.4365, 0.0507], ["O", 0.6678, 0.669, 0.5931], ["O", 0.8633, 0.3358, 0.7451], ["Ti", 0.7142, 0.9967, 0.5026], ["O", 0.2993, 0.4038, 0.5021], ["Ti", 0.5913, 0.6483, 0.2939], ["O", 0.0904, 0.2169, 0.7803], ["Lu", 0.7369, 0.0324, 0.1889], ["O", 0.7344, 0.3447, 0.4713], ["O", 0.676, 0.624, 0.8374], ["Lu", 0.2886, 0.9482, 0.3132], ["O", 0.6058, 0.0769, 0.4199], ["O", 0.6216, 0.7802, 0.3723], ["O", 0.1406, 0.0688, 0.355], ["O", 0.0351, 0.9179, 0.143], ["Lu", 0.2159, 0.2239, 0.4592], ["O", 0.0961, 0.5664, 0.5077], ["O", 0.0639, 0.611, 0.1663], ["O", 0.842, 0.8287, 0.604], ["Ti", 0.6849, 0.4966, 0.4993], ["Lu", 0.5162, 0.5299, 0.7874], ["O", 0.811, 0.122, 0.5542], ["Ti", 0.7701, 0.7274, 0.713], ["O", 0.5148, 0.6663, 0.155], ["Lu", 0.993, 0.9355, 0.3339], ["O", 0.2481, 0.0053, 0.1318], ["O", 0.8018, 0.9344, 0.3789], ["Lu", 0.5712, 0.9725, 0.7861], ["O", 0.7153, 0.2259, 0.2553], ["O", 0.5994, 0.9131, 0.5974], ["Lu", 0.0532, 0.4295, 0.1259], ["O", 0.1167, 0.4809, 0.7438], ["O", 0.8953, 0.6243, 0.7532], ["O", 0.3192, 0.6493, 0.4685], ["O", 0.5274, 0.5662, 0.4261], ["O", 0.364, 0.2125, 0.1389], ["O", 0.1471, 0.8383, 0.403], ["Lu", 0.4952, 0.747, 0.5343], ["O", 0.2603, 0.7855, 0.1844], ["O", 0.7731, 0.5848, 0.0618], ["O", 0.2754, 0.5305, 0.2654], ["O", 0.9803, 0.786, 0.9576], ["O", 0.7223, 0.8512, 0.8278], ["Lu", 0.3451, 0.7818, 0.84], ["Lu", 0.4051, 0.0542, 0.0245], ["Lu", 0.3282, 0.6237, 0.0918], ["Lu", 0.2231, 0.0679, 0.7747], ["O", 0.2312, 0.9358, 0.9206], ["O", 0.3134, 0.19, 0.891], ["Lu", 0.4478, 0.0536, 0.5447], ["Ti", 0.6508, 0.2408, 0.9738], ["O", 0.7247, 0.5612, 0.3116], ["Lu", 0.1302, 0.6565, 0.3429], ["O", 0.7611, 0.8537, 0.0921], ["Lu", 0.7405, 0.4111, 0.1712], ["O", 0.1183, 0.0035, 0.6224], ["O", 0.0713, 0.2527, 0.0273], ["O", 0.3707, 0.1258, 0.3841], ["Lu", 0.9285, 0.2258, 0.9052], ["Ti", 0.3682, 0.5005, 0.3975], ["O", 0.3536, 0.4218, 0.7742], ["Lu", 0.2137, 0.8487, 0.5773], ["O", 0.3187, 0.1749, 0.6301], ["O", 0.9114, 0.0621, 0.8107], ["O", 0.4405, 0.3789, 0.2943], ["O", 0.7956, 0.3377, 0.9978], ["O", 0.8385, 0.5481, 0.5194], ["O", 0.1899, 0.7249, 0.7193], ["Lu", 0.0654, 0.6474, 0.8515], ["O", 0.5787, 0.3152, 0.0901], ["O", 0.4228, 0.6673, 0.6916], ["O", 0.6139, 0.3416, 0.8387], ["Lu", 0.8145, 0.4957, 0.8875], ["Lu", 0.9826, 0.4526, 0.6059], ["Lu", 0.1049, 0.1316, 0.1719], ["O", 0.1718, 0.3026, 0.2601], ["O", 0.3747, 0.8894, 0.4762], ["O", 0.5719, 0.1412, 0.6702], ["Ti", 0.3109, 0.3517, 0.186], ["O", 0.5454, 0.044, 0.1606], ["O", 0.9262, 0.1015, 0.2494], ["Lu", 0.1911, 0.353, 0.8752]]}, "structure_after_r2scan": {"lattice_angstrom": [[11.325, 0.055, -0.114], [0.055, 11.025, 0.034], [-0.114, 0.034, 11.268]], "sites_fractional": [["O", 0.9142, 0.3821, 0.2399], ["Lu", 0.9116, 0.7175, 0.1259], ["Lu", 0.7059, 0.2734, 0.6553], ["Lu", 0.8526, 0.9353, 0.9332], ["O", 0.4919, 0.8788, 0.936], ["O", 0.0217, 0.2704, 0.5151], ["O", 0.0005, 0.4925, 0.9497], ["Lu", 0.254, 0.5468, 0.6374], ["Lu", 0.981, 0.1219, 0.6468], ["Ti", 0.1717, 0.8609, 0.0598], ["O", 0.7761, 0.1078, 0.008], ["O", 0.9422, 0.7428, 0.3192], ["Lu", 0.8735, 0.2486, 0.3677], ["Lu", 0.8049, 0.7304, 0.4395], ["O", 0.4491, 0.632, 0.9364], ["O", 0.3755, 0.9386, 0.7138], ["O", 0.5996, 0.4364, 0.6262], ["O", 0.2146, 0.7092, 0.9688], ["Lu", 0.4407, 0.2505, 0.7678], ["O", 0.543, 0.1268, 0.9054], ["Lu", 0.5237, 0.1959, 0.273], ["Lu", 0.6186, 0.7315, 0.9937], ["O", 0.255, 0.4364, 0.0521], ["O", 0.6681, 0.6653, 0.5923], ["O", 0.8618, 0.3432, 0.7477], ["Ti", 0.7151, 0.9927, 0.5039], ["O", 0.3015, 0.4005, 0.5011], ["Ti", 0.5878, 0.6455, 0.2948], ["O", 0.0883, 0.2121, 0.7805], ["Lu", 0.7381, 0.0329, 0.1881], ["O", 0.7418, 0.3436, 0.4794], ["O", 0.6744, 0.6264, 0.8363], ["Lu", 0.2851, 0.9485, 0.3122], ["O", 0.6047, 0.079, 0.4232], ["O", 0.6209, 0.7794, 0.3722], ["O", 0.1393, 0.0688, 0.3561], ["O", 0.0412, 0.9164, 0.1504], ["Lu", 0.2148, 0.224, 0.4579], ["O", 0.0963, 0.5568, 0.508], ["O", 0.066, 0.6123, 0.169], ["O", 0.8293, 0.8363, 0.5972], ["Ti", 0.6864, 0.4966, 0.5021], ["Lu", 0.5176, 0.5288, 0.7875], ["O", 0.8086, 0.1182, 0.5576], ["Ti", 0.7655, 0.733, 0.7105], ["O", 0.5174, 0.6653, 0.1532], ["Lu", 0.9926, 0.9352, 0.3361], ["O", 0.2462, 0.0121, 0.1297], ["O", 0.8004, 0.9365, 0.3761], ["Lu", 0.5662, 0.9714, 0.7851], ["O", 0.7149, 0.2289, 0.2595], ["O", 0.5965, 0.9115, 0.5977], ["Lu", 0.054, 0.4302, 0.1256], ["O", 0.1146, 0.4798, 0.7454], ["O", 0.8931, 0.638, 0.7565], ["O", 0.3163, 0.6478, 0.4727], ["O", 0.5252, 0.566, 0.4278], ["O", 0.3715, 0.2152, 0.1349], ["O", 0.1486, 0.8356, 0.4031], ["Lu", 0.4961, 0.7447, 0.5344], ["O", 0.2676, 0.789, 0.1798], ["O", 0.775, 0.59, 0.062], ["O", 0.2764, 0.5339, 0.2661], ["O", 0.9858, 0.7938, 0.9607], ["O", 0.7202, 0.8549, 0.8262], ["Lu", 0.3463, 0.7785, 0.8415], ["Lu", 0.4063, 0.0535, 0.0251], ["Lu", 0.3307, 0.622, 0.0921], ["Lu", 0.226, 0.0645, 0.7719], ["O", 0.2359, 0.9355, 0.9209], ["O", 0.3139, 0.1889, 0.888], ["Lu", 0.45, 0.0542, 0.5405], ["Ti", 0.6508, 0.2426, 0.9719], ["O", 0.7209, 0.5565, 0.3159], ["Lu", 0.1285, 0.6515, 0.3478], ["O", 0.7639, 0.856, 0.0908], ["Lu", 0.7428, 0.4135, 0.1673], ["O", 0.1164, 0.9948, 0.625], ["O", 0.0707, 0.2525, 0.0245], ["O", 0.3686, 0.1276, 0.3802], ["Lu", 0.9262, 0.2282, 0.903], ["Ti", 0.368, 0.5011, 0.399], ["O", 0.3519, 0.4228, 0.774], ["Lu", 0.2212, 0.8443, 0.577], ["O", 0.3171, 0.1718, 0.6273], ["O", 0.9008, 0.0657, 0.8071], ["O", 0.4408, 0.38, 0.2938], ["O", 0.7959, 0.3411, 0.9952], ["O", 0.8403, 0.5499, 0.5226], ["O", 0.1911, 0.722, 0.7196], ["Lu", 0.0661, 0.652, 0.8507], ["O", 0.584, 0.3201, 0.0874], ["O", 0.4229, 0.6675, 0.6908], ["O", 0.6129, 0.342, 0.836], ["Lu", 0.817, 0.5013, 0.8864], ["Lu", 0.982, 0.4471, 0.6066], ["Lu", 0.0993, 0.1309, 0.1722], ["O", 0.173, 0.301, 0.2574], ["O", 0.3765, 0.8889, 0.4727], ["O", 0.5696, 0.1418, 0.6718], ["Ti", 0.3114, 0.3502, 0.1876], ["O", 0.5487, 0.0441, 0.1604], ["O", 0.9249, 0.1026, 0.2504], ["Lu", 0.1913, 0.3497, 0.877]]}, "run_times": ["r²SCAN and HSE06 on the channel's crystal in our DFT code (8 atoms): 26 s on 16 vCPUs (Intel Xeon).", "melt, quench and vibrations of the glass with PET-MAD, 6 runs (104 atoms): 2,195 to 2,573 s each on 4 vCPUs (AMD EPYC).", "r²SCAN relaxation of the glass in our DFT code, 6 runs (104 atoms): 209 to 984 s each on 16 vCPUs (AMD EPYC, Intel Xeon).", "levels of the glass in our DFT code, once with HSE06 and twice with dielectric-dependent PBE0, 6 runs (104 atoms): 580 to 1,068 s each on 16 vCPUs (AMD EPYC, Intel Xeon).", "melt and quench of the insulator on the channel with PET-MAD, 10 runs (221 atoms): 484 to 1,333 s each on 16 vCPUs (AMD EPYC, Intel Xeon).", "r²SCAN relaxation of the stack in our DFT code, 10 runs (221 atoms): 164 to 284 s each on 16 vCPUs (AMD EPYC)."]}